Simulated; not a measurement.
{"formula": "Sc2AlSnC", "space_group": "P4/mmm", "property": "optical response and colour of a metal", "method": {"name": "r²SCAN", "program": "dft", "known_error": "In our tests on 21 metals, its reflectance near 633 nm missed the measured one by 4 percentage points in the median, but by 19 to 28 in copper, TiN and AuAl₂, and in an earlier test by 38 in VN."}, "notes": ["The spectrum is that of independent particles, without local fields or spin–orbit coupling. The free electrons' damping isn't calculated, but taken as 0.1 eV. The transitions between bands are smeared by 0.1 eV, and their lifetimes, which would smooth peaks and dips, are left out.", "A reflectance is a flat surface's at normal incidence, and the colour is that of its mirror reflection in daylight. They and ε are means over polarisations. The film is free-standing and has that mean ε, and the sunlight is AM1.5G. The sphere is far smaller than the wavelength, and a value for a range is a mean over photon energy. The dip is the lowest clear local minimum from 390 to 750 nm, and its place is only rough.", "The lowest plasmon is taken as the first energy at which ε₁ rises through zero with an ε₂ under 2, or under 5 if that zero is sharp. The strongest peak of energy loss can lie far higher. Over 8 eV ε₁ often grazes zero, so the plasmon can be many eV wide, and another zero could have counted. Its energy hasn't been tested against measurement."], "structure": {"cell": {"a": 4.6, "c": 4.032}, "sites": [["Sc", "2e", 0, 0.5, 0.5], ["Al", "1a", 0, 0, 0], ["Sn", "1c", 0.5, 0.5, 0], ["C", "1b", 0, 0, 0.5]], "relaxed_in": "r²SCAN", "starting_structure": "a calculated one from the Alexandria database"}, "values": {"unscreened_plasma_energy_of_free_electrons_eV": 4.21, "least_unscreened_plasma_energy_over_polarisations_eV": 4.12, "polarisation_of_plasmon_and_onset": "none, as they are those of the mean ε", "lowest_plasmon_eV": 16.21, "interband_onset_eV": null, "reflectance_percent": {"450 nm": 47, "550 nm": 48, "633 nm": 53, "650 nm": 53}, "permittivity_at_633_nm": {"ε1": 2.9, "ε2": 21}, "dip_in_reflectance": {"wavelength_nm": 460, "reflectance_percent": 46}, "interband_ε2": {"0.5 eV": 24, "0.75 eV": 16, "1 eV": 13, "1.25 eV": 14, "1.5 eV": 17, "2 eV": 20, "3 eV": 17, "5 eV": 8.4}, "colour_CIELAB": {"L*": 75, "a*": 3, "b*": 2, "C*": 3}, "sunlight_absorbed_by_an_opaque_piece_percent": 49, "daylight_through_a_10_nm_film_percent": 25, "width_of_hyperbolic_range_eV": 0.0, "absorption_of_a_small_sphere_in_water_um2_per_um3": {"400 to 700 nm": 13, "700 to 1350 nm": 6.0}, "mean_interband_ε2_from_800_to_2500_nm": 16}, "ground_state": {"method": "r²SCAN", "program": "dft", "energy_above_hull_meV_per_atom": 82, "magnetic_order": "none"}, "notes_on_the_results": {"notes": ["The free electrons' plasma energy is 4.21 eV (4.1 across c and 4.4 along c). The mean ε₁ first rises through zero at 1.01 eV, but with an ε₂ of 15 that is too damped to count as a plasmon. The lowest zero that is sharp, or has little loss, is the plasmon at 16.21 eV.", "Up to 8 eV, the mean ε₂ of the transitions between bands has a local peak of 23 at 1.8 eV. It is already over 1 at 0.3 eV, the lowest energy that is looked at, so no onset is given. A clear window, in which it stays under 1 just above the plasmon, is looked for only where the plasmon lies under 5 eV.", "At 633 nm, depending on the polarisation, it reflects 54% across c and 51% along c, a contrast of 3 points.", "Between 0.5 and 5 eV, a small sphere of it in water absorbs with its most prominent peak at 1.03 eV, where its cross-section for each volume is 7.1 μm² per μm³ and ε is −0.93 + 11i for the polarisation that absorbs most. By 5 eV that cross-section has risen further, to 60. The sphere's plasmon needs ε₁ near −3.5 and a small ε₂.", "From 3.03 eV to 3.70 eV, ε₁ is negative for one polarisation and positive for another, and that is the widest of several such stretches. But to count as hyperbolic it has to be larger in size than ε₂ in both, and no such range is 0.05 eV wide. Within that stretch it comes nearest at 3.46 eV, where ε is −1.4 + 15i across c and 1.4 + 14i along c."]}, "run_times": {"this_property": ["r²SCAN single point with independent-particle optics (5 atoms, 686 k-points, 60 bands, k·p interpolation between the k-points): 41 s on 4 vCPUs (AMD EPYC)."]}}